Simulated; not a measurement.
{"formula": "C16H15NO", "space_group": "P1", "property": "band gap under pressure", "method": {"name": "r²SCAN+rVV10, from cells of slightly less and more volume with the shape and atoms relaxed, at 0 K", "program": "dft", "known_error": "In our tests of r²SCAN on nine mostly stiff crystals without moments, the gap's dE/d ln V was on average 1.0 eV from the measured one and its dE/dP 7 meV per GPa, though a soft crystal's error per GPa can be many times that."}, "notes": ["Its molecules, chains or layers are only weakly bound to one another, so the modulus, and any slope per GPa, is rough.", "The remaining notes are on the crystal's structure and ground state.", "In a crystal of molecules, the gap in r²SCAN+rVV10 was typically 35 to 45% narrower than by G₀W₀ in our tests."], "caution": "The crystal's structure or ground state is in some doubt; see the notes after the results.", "values": {"gap_slope_with_pressure_meV_per_GPa": -226, "gap_slope_with_log_volume_eV": 2.34, "least_direct_gap_slope_with_log_volume_eV": 1.82, "hydrostatic_bulk_modulus_GPa": 10.3}, "structure": {"cell": {"a": 4.391, "b": 11.469, "c": 12.099, "alpha": 100.86, "beta": 94.56, "gamma": 97.52}, "sites": [["C", "1a", 0, 0, 0], ["C", "1a", 0.0132, 0.3144, 0.9514], ["C", "1a", 0.0258, 0.4962, 0.8786], ["C", "1a", 0.0645, 0.8063, 0.0394], ["C", "1a", 0.1829, 0.2675, 0.8659], ["C", "1a", 0.1942, 0.4491, 0.7925], ["C", "1a", 0.2223, 0.0548, 0.0893], ["C", "1a", 0.2725, 0.3344, 0.7862], ["C", "1a", 0.2887, 0.8607, 0.1288], ["C", "1a", 0.3067, 0.485, 0.4018], ["C", "1a", 0.3252, 0.3629, 0.3791], ["C", "1a", 0.3668, 0.9847, 0.1533], ["C", "1a", 0.3632, 0.9443, 0.7392], ["C", "1a", 0.3739, 0.8763, 0.62], ["C", "1a", 0.4302, 0.7474, 0.6182], ["C", "1a", 0.4595, 0.7433, 0.4153], ["C", "1a", 0.488, 0.5602, 0.4943], ["C", "1a", 0.5229, 0.3155, 0.4482], ["C", "1a", 0.5958, 0.9359, 0.5517], ["C", "1a", 0.6345, 0.8681, 0.4465], ["C", "1a", 0.6851, 0.5129, 0.5646], ["C", "1a", 0.7004, 0.3908, 0.5411], ["C", "1a", 0.699, 0.4199, 0.1431], ["C", "1a", 0.7608, 0.0509, 0.5875], ["C", "1a", 0.7513, 0.4864, 0.0478], ["C", "1a", 0.8332, 0.9153, 0.3767], ["C", "1a", 0.8883, 0.6178, 0.0932], ["C", "1a", 0.9204, 0.8759, 0.9746], ["C", "1a", 0.9335, 0.4288, 0.9581], ["C", "1a", 0.9601, 0.098, 0.5177], ["C", "1a", 0.9412, 0.6201, 0.892], ["C", "1a", 0.9944, 0.031, 0.4123], ["H", "1a", 0.0907, 0.1872, 0.5458], ["H", "1a", 0.0888, 0.6749, 0.847], ["H", "1a", 0.1511, 0.0671, 0.3582], ["H", "1a", 0.1492, 0.5222, 0.3491], ["H", "1a", 0.143, 0.8665, 0.5732], ["H", "1a", 0.182, 0.3046, 0.3075], ["H", "1a", 0.2502, 0.1794, 0.8632], ["H", "1a", 0.2038, 0.8936, 0.7834], ["H", "1a", 0.2695, 0.5031, 0.7323], ["H", "1a", 0.2847, 0.1517, 0.1089], ["H", "1a", 0.2184, 0.7448, 0.3842], ["H", "1a", 0.2857, 0.0302, 0.7365], ["H", "1a", 0.4107, 0.2991, 0.7208], ["H", "1a", 0.4032, 0.8054, 0.1771], ["H", "1a", 0.5456, 0.0263, 0.2215], ["H", "1a", 0.5418, 0.2207, 0.4302], ["H", "1a", 0.5607, 0.6892, 0.3478], ["H", "1a", 0.5905, 0.9607, 0.7878], ["H", "1a", 0.5244, 0.4913, 1.0043], ["H", "1a", 0.5621, 0.3319, 0.1106], ["H", "1a", 0.5766, 0.4701, 0.2061], ["H", "1a", 0.7364, 0.1041, 0.6696], ["H", "1a", 0.7018, 0.6166, 0.856], ["H", "1a", 0.7438, 0.8333, 0.9058], ["H", "1a", 0.8288, 0.5721, 0.6352], ["H", "1a", 0.8579, 0.3548, 0.5948], ["H", "1a", 0.8669, 0.861, 0.2961], ["H", "1a", 0.9178, 0.4073, 0.1855], ["H", "1a", 0.8837, 0.0537, 0.9503], ["H", "1a", 0.9441, 0.262, 1.0134], ["O", "1a", 0.4272, 0.7035, 0.7034], ["O", "1a", 0.9006, 0.6643, 0.1938], ["N", "1a", 0.4723, 0.6851, 0.5142], ["N", "1a", 0.9819, 0.6794, 0.0126]], "relaxed_in": "r²SCAN+rVV10", "starting_structure": "a measured one from the Crystallography Open Database"}, "ground_state": {"method": "r²SCAN+rVV10", "program": "dft", "energy_above_hull_meV_per_atom": 152, "band_gap_eV": 3.84, "magnetic_order": "none"}, "notes_on_the_results": {"notes": ["With 2% less and more volume (steps of 0.02 in ln V), and the shape and atoms relaxed, the pressure changes by +0.22 and −0.19 GPa, which is a bulk modulus of 10.3 GPa. Each 1% of volume changes a by 0.90%, b by 0.12% and c by −0.06%, and the angles too.", "The r²SCAN+rVV10 gap changes by −46 meV when squeezed and by +48 meV when stretched, so dE/d ln V is 2.34 eV and dE/dP is −226.5 meV per GPa.", "The least direct gap changes by −36 meV when squeezed and by +37 meV when stretched, so its dE/d ln V is 1.82 eV and its dE/dP is −176.5 meV per GPa.", "The remaining notes are on the crystal's structure and ground state.", "Its volume ends 7% smaller and its cell's a ends 6% shorter than in the measured structure from which it began. The calculation leaves out thermal and zero-point expansion."]}, "run_times": {"this_property": ["r²SCAN+rVV10 relaxation in a fixed cell, 11 runs (66 atoms, 81 k-points): from 56 s (1 step) to 5.5 min (9 steps) on 16 vCPUs, summing to 35 min.", "r²SCAN+rVV10 single point with band energies, 3 runs (66 atoms, 20 k-points, bands at 36 k-points): 21 to 41 s each on 16 vCPUs, summing to 97 s.", "Together these used 9.7 vCPU-hours."]}}